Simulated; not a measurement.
{"formula": "Rb4SrPu3O12", "space_group": "Im-3m", "property": "magnetic ordering temperature, exchange couplings and magnons", "method": {"name": "r²SCAN+U (U = 1 eV on Pu) fit to collinear orders' energies, with a classical Monte Carlo", "program": "The DFT code and UppASD 6.0.2", "known_error": "Our tests had too few crystals with such spins to give its error."}, "notes": ["The couplings are from the energies of collinear orders, with the relaxed crystal held. 11 runs were made, in cells of up to 40 atoms. The k-meshes have 18 to 27 points. The order's distortion, which is averaged out of the structure, is left out of these runs too. It lowers the calculated order, so the model can understate that order's stability and its ordering temperature.", "The Curie–Weiss temperature is much rougher than an ordering temperature, and can have the wrong sign where couplings compete.", "With the same couplings, quantum spins S would have mean-field and Curie–Weiss temperatures (S + 1)/S times as large as these classical ones.", "With a U the couplings and magnons may still be too strong. Classical spins order too low, which can hide that in the temperature.", "The remaining notes are on the crystal's structure and ground state.", "r²SCAN+U can choose the wrong magnetic order, or give one to a crystal that really has none."], "caution": "The crystal's structure or ground state is in some doubt; see the notes after the results.", "structure": {"cell": {"a": 8.712}, "sites": [["Rb", "8c", 0.25, 0.25, 0.25], ["Sr", "2a", 0, 0, 0], ["Pu", "6b", 0, 0.5, 0.5], ["O", "12d", 0.25, 0, 0.5], ["O", "12e", 0.2817, 0, 0]], "relaxed_in": "r²SCAN+U (U = 1 eV on Pu)", "starting_structure": "a calculated one from the Alexandria database"}, "values": {"curie_temperature_K": null}, "ground_state": {"method": "r²SCAN+U", "program": "dft", "energy_above_hull_meV_per_atom": 0, "magnetic_order": "ferromagnetic"}, "notes_on_the_results": {"notes": ["Because of the f moments of Pu, none of the figures below is given as a value.", "They are fitted to E = −Σ J e·e over pairs of unit vectors, so a positive J favours parallel spins. There are 5 couplings, out to 8.7 Å, which take in those of longer bonds. Of the couplings, 1 is too small to tell from none, and taken as none. The fit misses the energies by 0.05 meV per spin, where those energies span 16 meV per spin. The spins are Pu 2.0 μB, by the orders' net moments. Spin–orbit coupling is left out, and the functional describes the f moments of Pu badly, so what follows may be far from the truth.", "The chief couplings in meV, each with the first atom's number of such neighbours: Pu–Pu +4.04 (4 at 4.36 Å), −0.03 (8 at 6.16 Å), −0.37 (2 at 8.71 Å), +0.14 (4 at 8.71 Å).", "All of one atom's couplings add up to: Pu +15.7 meV.", "In the model this order is stable against every small turn, so no spiral, canting or other order lies lower.", "In a classical Monte Carlo (UppASD) it orders at 38 K, against 61 K in mean field. The Curie–Weiss temperature is +61 K for these classical spins.", "Magnons, by UppASD's linear spin-wave theory without anisotropy: their band is 32 meV wide, and the stiffness D of ħω = Dq² is 47 meV Å². That is an exchange stiffness A of 0.34 pJ/m.", "The remaining notes are on the crystal's structure and ground state.", "The ground state's moments on plutonium are the spins alone, without the orbital moments that spin–orbit coupling brings. The real moments on plutonium, and their order, may be quite different, or they may vanish.", "An order of the f orbitals shifts atoms by up to 0.09 Å, which is averaged out in the structure that is given."]}, "run_times": {"this_property": ["r²SCAN+U single point, 4 runs (3×3×3 k-mesh, spin-polarised): from 59 s to 3.3 min (both of those: 20 atoms) on 4 vCPUs (Intel Xeon), summing to 9.9 min.", "r²SCAN+U single point, 7 runs (40 atoms, spin-polarised): from 58 s to 4.2 min (both of those: 18 k-points) on 16 vCPUs, summing to 18 min.", "UppASD, classical Heisenberg Monte Carlo temperature scan with the model's ground state and spin waves (3 spins and 27 couplings per cell, supercells of some thousands of spins): 17 s on 16 vCPUs (Intel Xeon).", "Together these used 5.6 vCPU-hours."]}}